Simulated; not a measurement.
{"formula": "ZrS2", "space_group": "C2/m", "property": "relaxed structure and formation energy", "method": {"name": "r²SCAN", "program": "dft", "known_error": "On compounds other than oxides and halides in our tests, it missed measured formation enthalpies by 0.06 eV per atom and volumes by 1.6% on average. Its competing phases and elements may have used any of our builds. Put on one zero, their energies agreed within 0.13 meV per atom in nine of ten, but about one magnetic run in fifty ended in another state."}, "notes": ["A learned potential took the relaxation's first steps, and DFT finished it. No distortion of lower symmetry was looked for, except any that an order of spins or orbitals brings, so the crystal may be unstable against one.", "The hull is built from a list of measured and predicted phases of these elements, in the same method. Most of those were relaxed by a learned potential and then loosely by DFT, which in a few left the potential's cell as it was.", "In our tests the cohesive energies of 22 transition metals missed by 0.4 eV per atom on average, and a compound carries its elements' errors in proportion.", "A label such as Zr1 counts that element's sites, in the structure's order.", "The formation energy is relative to ω-Zr (lower in r²SCAN than its usual form) and orthorhombic S₈.", "The gap in r²SCAN is typically 20 to 30% too narrow, by our tests."], "structure": {"cell": {"a": 18.897, "b": 3.716, "c": 5.953, "beta": 90.71}, "sites": [["Zr", "2a", 0, 0, 0], ["Zr", "4i", 0.3349, 0, 0.4908], ["S", "4i", 0.1113, 0, 0.7432], ["S", "4i", 0.219, 0, 0.2685], ["S", "4i", 0.4445, 0, 0.7673]], "relaxed_in": "r²SCAN", "before_relaxation": {"source": "a calculated one from the Open Quantum Materials Database", "space_group": "C2/m", "cell": {"a": 19.027, "b": 3.696, "c": 5.905, "beta": 91.28}, "sites": [["Zr", "2a", 0, 0, 0], ["Zr", "4i", 0.3337, 0, 0.4841], ["S", "4i", 0.1137, 0, 0.757], ["S", "4i", 0.217, 0, 0.2638], ["S", "4i", 0.4462, 0, 0.7553]]}}, "values": {"formation_energy_eV_per_atom": -1.738, "energy_above_hull_meV_per_atom": 55, "cohesive_energy_eV_per_atom": 5.6, "band_gap_eV": 1.31, "gap_is_direct": false, "least_direct_gap_eV": 1.46, "density_g_per_cm3": 3.7, "volume_Å3_per_atom": 23.22, "magnetic_order": "none", "dimensions_of_bonding": 3, "is_polar": false, "nearest_neighbours_Å": {"Zr–S": 2.54}, "neighbours": {"Zr1": "6 S (4 at 2.54 and 2 at 2.61 Å) [ZrS₆ octahedron, angles 86 to 94°]", "Zr2": "6 S (3 at 2.54, 2 at 2.57 and 1 at 2.63 Å) [ZrS₆ octahedron, angles 87 to 94°]", "S1": "3 Zr (2 at 2.54 and 1 at 2.61 Å)", "S2": "3 Zr (1 at 2.54 and 2 at 2.57 Å)", "S3": "3 Zr (2 at 2.54 and 1 at 2.63 Å)"}, "shortest_distances_of_other_pairs_Å": {"Zr–Zr": 3.71}, "lowest_mixture_of_other_formulas": [{"formula": "Zr13S24", "space_group": "P-1", "share_of_atoms": 0.822, "formation_energy_eV_per_atom": -1.799, "structure_is_by_analogy": true}, {"formula": "ZrS3", "space_group": "P2_1/m", "share_of_atoms": 0.178, "formation_energy_eV_per_atom": -1.418, "structure_is_from": "the Materials Project"}], "energy_above_that_mixture_meV_per_atom": -7}, "measured": ["Measured on ZrS2 (P-3m1): band gap 1.82 eV.", "Measured on ZrS2 (P-3m1): band gap 1.68 eV (n-type).", "Measured on ZrS2 (phase not stated): band gap 1.68 eV (single crystal, 298 K, indirect, E perpendicular to c, optical transmission).", "Measured on ZrS2 (P-3m1): cohesive energy 5.98 eV per atom (heats of formation).", "Measured on ZrS2 (hexagonal, P-3m1): density 3.87 g/cm³.", "Measured on ZrS2 (P-3m1): density 3.82 g/cm³ (pycnometry).", "Measured on ZrS2 (phase not stated): density 3.87 g/cm³ (hexagonal).", "Measured on ZrS2 (P-3m1): formation enthalpy -573 kJ/mol (powder, assessed value from the OECD NEA thermochemical review).", "Measured on ZrS2 (P-3m1): formation enthalpy -135.3 kcal/mol, or -1.956 eV/atom (298 K).", "Measured on ZrS2 (hexagonal, P-3m1): formation enthalpy -577.4 kJ/mol (298 K)."], "notes_on_the_results": {"notes": ["Through its 6 S, Zr1 shares edges with 2 Zr, and corners with 8 Zr (Zr–S–Zr 131°). Through its 6 S, Zr2 shares edges with 4 Zr, and corners with 4 Zr (Zr–S–Zr 131°).", "The crystal lies 55 meV per atom above another structure of this formula, one from the Materials Project in space group P-3m1. That structure has a formation energy of −1.793 eV per atom and 24.0 Å³ per atom, and is listed with 3 atoms in its primitive cell. On its own mesh of k-points, that structure's gap is 1.4 eV in r²SCAN.", "No moments survive from a start with parallel spins.", "The band gap is indirect, from a point near k = (0.37, 0, 0.05) to a point near k = (0.67, 0, −0.33). The least direct gap lies at a point near k = (0.53, 0, 0.03). Here k is in the reciprocal axes of the conventional cell."]}, "run_times": {"relaxation_and_ground_state": ["The learned potential PET-MAD, first guess at the structure, which DFT may not use (9 atoms): 12 s on 4 vCPUs (Intel Xeon).", "r²SCAN single point, 2 runs (9 atoms): 9 s (48 k-points, spin-polarised) and 9 s (200 k-points) on 4 vCPUs (AMD EPYC).", "r²SCAN relaxation (9 atoms, 48 k-points, 6 steps): 12 s on 4 vCPUs (AMD EPYC).", "r²SCAN single point with band energies, 3 runs (9 atoms, 48 k-points): from 7 s (bands at 22 k-points) to 14 s (bands at 101 k-points) on 4 vCPUs (AMD EPYC), summing to 31 s.", "Together these used 4.9 vCPU-minutes."]}}